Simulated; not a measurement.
{"formula": "CsH2PO4", "space_group": "P2_1", "property": "Seebeck coefficient against doping and temperature", "of": {"carriers": "holes"}, "method": {"name": "Boltzmann equation at a constant relaxation time, on r²SCAN's bands with spin–orbit coupling", "program": "The DFT code and BoltzTraP2 26.3.1", "known_error": "In our only tests with gaps over 1 eV in r²SCAN, on three oxides and TiCoSb, whose gaps reach 2.2 eV, it fell short of all 14 measured coefficients, typically by a third."}, "notes": ["BoltzTraP2 interpolated the bands from 140 k-points that symmetry leaves distinct, and misses further points near the edges by about 1 meV.", "Each mass is that of one parabolic band with as many holes and the same conductivity or Seebeck coefficient.", "While one sign of carrier conducts, the coefficient depends on how the relaxation time changes with energy, and not on its length. The second set of values has scattering in proportion to the density of states, which in doped crystals missed measurements by more, nearly always falling short, and sometimes had the wrong sign.", "Doping only moves the Fermi level in the static crystal's bands, which is crude at 10²¹ per cm³. Phonon drag and polarons are left out, and whether the crystal can be so doped or so heated isn't calculated.", "The remaining notes are on the crystal's structure and ground state.", "The gap in r²SCAN is typically 20 to 30% too narrow, by our tests."], "caution": "Some of these results are doubtful; see the notes after them.", "values": {"net_doping_per_cm3": [1e+18, 1e+19, 1e+20, 1e+21], "seebeck_coefficient_microvolt_per_K": {"300 K": [753, 555, 357, 162], "600 K": [798, 600, 401, 200], "900 K": [817, 618, 420, 218]}, "seebeck_coefficient_with_scattering_by_density_of_states_microvolt_per_K": {"300 K": [732, 534, 337, 156], "600 K": [791, 592, 394, 195], "900 K": [811, 612, 414, 212]}, "seebeck_coefficient_by_axis_microvolt_per_K": {"best conducting": {"300 K": [761, 562, 364, 170], "600 K": [800, 601, 402, 200], "900 K": [813, 614, 415, 213]}, "second": {"300 K": [731, 532, 334, 131], "600 K": [790, 592, 393, 197], "900 K": [826, 628, 430, 233]}, "third": {"300 K": [678, 479, 281, 94], "600 K": [813, 615, 419, 244], "900 K": [886, 687, 490, 299]}}, "conductivity_over_relaxation_time_1e18_per_ohm_m_s": {"300 K": [0.0032, 0.032, 0.32, 3.0], "600 K": [0.0026, 0.026, 0.26, 2.5], "900 K": [0.002, 0.02, 0.2, 1.9]}, "conductivity_over_relaxation_time_by_axis_1e18_per_ohm_m_s": {"best conducting": {"300 K": [0.0077, 0.077, 0.76, 7.4], "600 K": [0.0064, 0.064, 0.64, 6.1], "900 K": [0.005, 0.05, 0.5, 4.7]}, "second": {"300 K": [0.0018, 0.018, 0.17, 1.5], "600 K": [0.0012, 0.012, 0.12, 1.1], "900 K": [0.00096, 0.0095, 0.095, 0.89]}, "third": {"300 K": [0.00026, 0.0026, 0.025, 0.16], "600 K": [0.00015, 0.0015, 0.015, 0.13], "900 K": [0.00015, 0.0015, 0.015, 0.15]}}, "fermi_level_below_the_valence_band_top_eV": {"300 K": [-0.17, -0.11, -0.05, 0.02], "600 K": [-0.39, -0.27, -0.15, -0.02], "900 K": [-0.62, -0.44, -0.26, -0.07]}, "conductivity_mass_in_electron_masses": {"300 K": [8.7, 8.7, 8.8, 9.3], "600 K": [11, 11, 11, 11], "900 K": [14, 14, 14, 15]}, "seebeck_mass_in_electron_masses": {"300 K": [7.5, 7.5, 7.4, 6.8], "600 K": [5.3, 5.3, 5.3, 4.8], "900 K": [4.1, 4.1, 4.0, 3.7]}, "highest_power_factor_over_relaxation_time_1e10_W_per_m_K2_s": {"300 K": 8.0, "600 K": 9.9, "900 K": 9.1}, "doping_at_that_power_factor_per_cm3": {"300 K": 9e+20, "600 K": 1e+21, "900 K": 1e+21}, "seebeck_coefficient_at_that_power_factor_microvolt_per_K": {"300 K": 175, "600 K": 200, "900 K": 218}, "gap_of_these_bands_eV": 5.97}, "structure": {"cell": {"a": 4.917, "b": 6.312, "c": 7.988, "beta": 108.83}, "sites": [["Cs", "2a", 0.0235, 0, 0.2648], ["H", "2a", 0.1771, 0.4931, 0.3542], ["H", "2a", 0.5146, 0.2337, -0.0284], ["P", "2a", 0.4719, 0.9871, 0.7622], ["O", "2a", 0.1515, 0.9944, 0.6761], ["O", "2a", 0.3923, 0.4956, 0.392], ["O", "2a", 0.4135, 0.2964, 0.1211], ["O", "2a", 0.413, 0.6988, 0.1323]], "relaxed_in": "r²SCAN", "starting_structure": "a measured one, of the deuterated compound, from the Crystallography Open Database"}, "ground_state": {"method": "r²SCAN", "program": "dft", "energy_above_hull_meV_per_atom": 0, "magnetic_order": "none"}, "notes_on_the_results": {"notes": ["The holes are so heavy that they may hop rather than move in bands, which the calculation assumes.", "The bands have a gap of 5.97 eV, against a gap of 5.97 eV without spin–orbit coupling.", "Within 0.3 eV of their top, the valence bands have maxima at the zone-boundary point k = (0.5, 0, 0) (one valley), at Γ (one valley, 0.15 eV lower) and at the zone-boundary point k = (0.5, 0.5, −0.5) (one valley, 0.19 eV lower). Here k is in the reciprocal axes of the conventional cell. Valleys with a barrier of under 15 meV between them count as one.", "The values without an axis are for grains of all orientations side by side. In so low a symmetry the axes are the conductivity's principal ones, which are found anew at each doping and temperature. It can conduct under 5% as well along the third as it does at best, so the coefficient there is of little use.", "The highest power factor is sought among the dopings of 10¹⁷ to 10²¹ per cm³ that give the coefficient the carriers' own sign, and leave the Fermi level within 0.5 eV of the gap. At 600 and 900 K it is still rising at one of those limits."]}, "run_times": {"this_property": ["r²SCAN+SOC single point with band energies, 3 runs (16 atoms, 40 k-points): from 18 s (bands at 42 k-points) to 25 s (bands at 82 k-points) on 16 vCPUs (AMD EPYC), summing to 65 s.", "BoltzTraP2, band interpolation and Boltzmann transport (16 atoms, 14 bands, 140 irreducible k-points): 6 s on 4 vCPUs (AMD EPYC).", "BoltzTraP2, band interpolation and search for valleys (16 atoms, 14 bands, 140 irreducible k-points): 3 s on 4 vCPUs (AMD EPYC).", "Together these used 18 vCPU-minutes."]}}